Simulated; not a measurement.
{"series": "Guests put into the same voids of amorphous Ti₃₅Al₁₅N₅₀, in which only the guest changes", "guest": "In", "host": "amorphous Ti₃₅Al₁₅N₅₀", "what": "One extra In atom, put in turn into each cell's roomiest void and the roomiest that lies 4.5 Å or more from that, and the lowest way that was found out of the place in which it comes to rest. That can be the site of a host atom, which it has pushed away. These are single hops, often uphill or with neighbours moving too, and not a path across the film.", "method": "Plane-wave PAW DFT in our DFT code, in neutral cells at the host's own lattice, with a Gaussian smearing of 0.1 eV and no vibrational terms. r²SCAN relaxed the atoms to about 0.025 eV/Å, and ran climbing-image elastic bands to 0.06, at the one k-point (¼, ¼, ¼) and without the program's default test that a top has only one unstable direction. Its energies are single points with a search for lower electronic states, on a shifted 2×2×2 mesh, with a smooth cutoff centred on 510 eV, and are extrapolated to no smearing. PBEsol and RPBE have the same structures, scaled to the host's volume in that functional, with no relaxation or search of their own, so a very low barrier can come out negative. They start from r²SCAN's state, or for a foreign guest from V to Ni afresh, with a moment on it.", "search": "The learned potential PET-MAD-S 1.6 let the guest fall, up to six times, to any lower state that it found within 2 Å or behind a barrier under 0.3 eV. It then pulled it in up to 16 directions until it rested in a well 2 Å or more away, and relaxed up to six of those paths. r²SCAN ran up to four of the lowest. From r²SCAN's start, another learned potential then made bands to up to 32 points around the guest, and r²SCAN ran up to three of the lowest. Where r²SCAN met a lower start, both searches proposed again from there, for up to six rounds in all. r²SCAN's lowest band from the last start that moves the guest 1.8 Å or more is given, with any that ends in a well preferred.", "definitions": "The solution energy is the cell's with the guest, less the host's and that of an atom of the guest's element. Where the host relaxed to a lower state once the guest was taken out, that state is the reference (host_settled_by_eV). The barrier is the path's top over its start, and the top over the element is the sum of those two. Any settling of the glass along the path counts in its top and end. Where the guest's resting place includes the chief moves of a still lower state, which the same cell reached once a guest was taken out in another run, that one is the reference (host_settled_in_another_run_by_eV). An element's reference is its crystal, relaxed in each functional: body-centred tetragonal In. A rate is (kT/h) exp(−barrier/kT), with that prefactor assumed, for a guest that is already at the start. It ignores the hop back, and so is no rate of diffusion. Neighbours lie within 0.45 Å of the sum of the two covalent radii. Charges and volumes are Bader's, and are null where the program warned of unstable basins at or beside the guest, and for Be, whose charges proved erratic. Moments are Hirshfeld's, and in a host that is otherwise no magnet a small one on the cell alone may be an artefact. atoms_near lists those within 3.6 Å of the guest, by their x, y and z from it in Å. band is at the one k-point, and gives each image's distance of the guest from its start in Å, and its energy in eV. Of the other bands, an unfinished one was usually stopped as too high, so its top is no saddle, and one to no well ends under 0.05 eV below its top. band's_warnings are the program's own codes. estimated_change_at_a_relaxed_volume_eV comes from the pressures and the bulk modulus, and isn't included in any value.", "lab_check": "This missed its check. It rests on three loose measurements of Cu's activation energy, with a mark of 25% on average. The last probably includes the energy of solution, and our mean top over the element is 58% under it. We found no value that we could use for amorphous Ta–N, Ta–Si–N, Ti–Si–N, W–N or a carbide. In 32 scored cases in metallic glasses the same barrier was on average 53% off, and too low in all. So these single hops' barriers and rates shouldn't be taken for those of long-range diffusion. No solution energy was checked.", "known_errors": "Sites differ, so in nitrides and carbides a case's mean solution energy has a standard error of about 0.24 eV (34% of its typical size), and its mean barrier one of 0.23 eV (18%). In other hosts those are 0.16 eV (26%) and 0.18 eV (16%). A missed path leaves a barrier too high, and a missed site leaves a solution energy too high and usually its barrier too low. A settling of the glass that no run exposed counts as binding, and leaves a solution energy too low. The later rounds of the search lowered the first round's top by over 0.1 eV in 161 of 791 voids. In 5% of hops the motion across the top is chiefly the host's, so the barrier of the guest's own step may differ. In 15 cases, a search twice as hard from another seed moved 90 solution energies by a mean of 0.24 eV (31% of their mean size): 22 down and 14 up by over 0.1 eV, and at worst by 2.0. It moved 88 barriers by a mean of 0.29 eV (22% of their mean size): 22 down and 24 up by over 0.1 eV, and at worst by 2.5. It moved those 15 cases' mean barriers by a mean of 0.16 eV (12% of their mean size). Going from the one k-point to the mesh moved 1309 barriers of voids and vacancies by a mean of 0.05 eV (5% of their mean size), and a 3×3×3 mesh then moved 16 voids' barriers by a mean of 0.02 eV (1% of their mean size). VASP's r²SCAN, on the same structures, differed from 23 barriers by a mean of 0.005 eV (0.5% of their mean size). The test of a top's order left 13 voids' barriers unchanged, 12 of them in metallic glasses. Three more, in trial cells of nitrides, gave no comparison, as the repeat found a lower start. No larger cell was tried.", "the_host": {"cells": "3 periodic cells with no surface, chosen from four or five for a low energy and no strong Bragg peak, though so small a cell can be partly ordered or demixed. Learned potentials quenched them from the melt (NEP89, under 1 GPa, at about 400 K/ps; PET-MAD-S 1.6 at about 200 K/ps), with springs to keep hot anions from pairing. The learned PET-MAD-S 1.6 annealed each briefly and kept whichever of 430 or more local disturbances, swaps of unlike atoms among them, lowered it, and r²SCAN relaxed it to about zero stress. Such a glass can still settle further, and a deposited film can be more porous, less pure or crystalline.", "atoms_in_a_cell": {"Al": 18, "N": 60, "Ti": 42}, "in_r²SCAN_without_spin": {"density_g_cm3": 4.16, "one_cell's_rough_bulk_modulus_GPa": 170, "states_at_the_Fermi_level_per_eV_and_atom": 0.29, "mean_Bader_charges_e": {"Al": 2.34, "N": -1.94, "Ti": 1.77}}}, "over_the_voids": {"solution_energy_eV": {"count": 6, "mean": {"r²SCAN": 2.41, "PBEsol": 1.99, "RPBE": 2.53}, "r²SCAN's_range": [0.93], "r²SCAN's_standard_error": 0.56, "methods'_agreement_beyond_0.05_eV": {"on_each_member's_sign": {"agree": 6, "disagree": 0}, "on_each_pair's_order": {"agree": 14, "disagree": 0, "too_close_to_tell": 1}}}, "barrier_eV": {"count": 6, "mean": {"r²SCAN": 1.4, "PBEsol": 1.31, "RPBE": 1.31}, "r²SCAN's_range": [0.38], "r²SCAN's_standard_error": 0.34, "methods'_agreement_beyond_0.05_eV": {"on_each_member's_sign": {"agree": 6, "disagree": 0}, "on_each_pair's_order": {"agree": 14, "disagree": 0, "too_close_to_tell": 1}}}, "top_over_the_element_eV": {"count": 6, "mean": {"r²SCAN": 3.81, "PBEsol": 3.31, "RPBE": 3.84}, "r²SCAN's_range": [2.0], "r²SCAN's_standard_error": 0.65, "methods'_agreement_beyond_0.05_eV": {"on_each_member's_sign": {"agree": 6, "disagree": 0}, "on_each_pair's_order": {"agree": 15, "disagree": 0}}}}, "voids": [{"cell": 1, "solution_energy_eV": {"r²SCAN": 2.23, "PBEsol": 1.8, "RPBE": 2.47}, "barrier_eV": {"r²SCAN": 0.93, "PBEsol": 1.04, "RPBE": 0.91}, "top_over_the_element_eV": {"r²SCAN": 3.16, "PBEsol": 2.84, "RPBE": 3.38}, "end_over_start_eV": {"r²SCAN": 0.53, "PBEsol": 0.72, "RPBE": 0.46}, "log10_of_the_hop's_rate_per_s": {"100 °C": {"r²SCAN": 0.3, "PBEsol": -1.1, "RPBE": 0.7, "spread": 1.8}, "400 °C": {"r²SCAN": 6.2, "PBEsol": 5.4, "RPBE": 6.4, "spread": 1.0}}, "host_settled_in_another_run_by_eV": {"r²SCAN": 0.12}, "in_r²SCAN": {"start's_distance_from_the_void_Å": 0.4, "at_the_start": {"neighbours": {"N": {"count": 3, "shortest_Å": 2.27, "mean_Å": 2.31}, "Ti": {"count": 6, "shortest_Å": 2.79, "mean_Å": 2.87}}, "charge_e": 0.68, "volume_Å³": 17.6, "moment_μB": 0.0, "cell's_moment_μB": 0.3}, "host_atoms_displaced_over_1_Å_at_the_start": {}, "rise_in_the_cell's_pressure_on_insertion_GPa": 0.81, "estimated_change_at_a_relaxed_volume_eV": {"solution_energy": -0.02, "barrier": -0.03}, "at_the_top": {"neighbours": {"Al": {"count": 1, "shortest_Å": 2.9, "mean_Å": 2.9}, "N": {"count": 3, "shortest_Å": 2.12, "mean_Å": 2.3}, "Ti": {"count": 4, "shortest_Å": 2.55, "mean_Å": 2.73}}, "charge_e": 0.61, "volume_Å³": 18.9, "moment_μB": 0.0, "cell's_moment_μB": 1.1}, "moving_most_across_the_top": "the guest", "at_the_end": {"neighbours": {"Al": {"count": 4, "shortest_Å": 2.79, "mean_Å": 2.97}, "N": {"count": 3, "shortest_Å": 2.1, "mean_Å": 2.3}, "Ti": {"count": 3, "shortest_Å": 2.53, "mean_Å": 2.73}}, "charge_e": 0.66, "volume_Å³": 18.0, "moment_μB": 0.0}, "jump_Å": 2.43, "neighbours_left_behind": 6, "other_atoms_that_moved_over_1_Å": ["Al 1.2"], "band": [[0.0, 0.0], [0.0, 0.16], [0.5, 0.46], [1.4, 0.93], [1.8, 0.82], [2.1, 0.66], [2.4, 0.44]], "other_bands'_tops_eV": ["0.93", "1.12", "1.87 (unfinished)", "2.69 (unfinished)"], "moved_with_spin": false, "rise_in_the_cell's_pressure_from_start_to_top_GPa": 0.49}}, {"cell": 1, "solution_energy_eV": {"r²SCAN": 1.57, "PBEsol": 1.27, "RPBE": 1.78}, "barrier_eV": {"r²SCAN": 1.13, "PBEsol": 1.06, "RPBE": 1.0}, "top_over_the_element_eV": {"r²SCAN": 2.7, "PBEsol": 2.33, "RPBE": 2.78}, "end_over_start_eV": {"PBEsol": 0.66, "RPBE": 0.58}, "log10_of_the_hop's_rate_per_s": {"100 °C": {"r²SCAN": -2.4, "PBEsol": -1.4, "RPBE": -0.6, "spread": 1.8}, "400 °C": {"r²SCAN": 4.7, "PBEsol": 5.2, "RPBE": 5.7, "spread": 1.0}}, "in_r²SCAN": {"start's_distance_from_the_void_Å": 0.9, "at_the_start": {"neighbours": {"Al": {"count": 3, "shortest_Å": 2.78, "mean_Å": 2.91}, "N": {"count": 3, "shortest_Å": 2.19, "mean_Å": 2.21}, "Ti": {"count": 4, "shortest_Å": 2.6, "mean_Å": 2.99}}, "charge_e": 0.73, "volume_Å³": 18.0, "moment_μB": 0.0, "atoms_near": "N -2.01 -0.87 -0.07; N 0.95 1.14 1.65; N -1.04 1.62 -1.12; Ti 2.48 0.55 -0.56; N 2.42 -0.99 0.70; Al -1.70 -1.11 1.90; Ti -0.98 -2.26 -1.50; Al -2.70 0.73 -0.93; N 0.03 -1.68 2.43; Al 0.02 1.42 -2.64; Ti 1.64 -2.60 -0.30; N 1.89 1.38 -2.26; Al -0.94 3.22 -0.19; Ti 0.46 0.07 3.36"}, "host_atoms_displaced_over_1_Å_at_the_start": {}, "rise_in_the_cell's_pressure_on_insertion_GPa": 1.48, "estimated_change_at_a_relaxed_volume_eV": {"solution_energy": -0.09, "barrier": -0.02}, "at_the_top": {"neighbours": {"Al": {"count": 2, "shortest_Å": 2.63, "mean_Å": 2.84}, "N": {"count": 3, "shortest_Å": 2.21, "mean_Å": 2.41}, "Ti": {"count": 5, "shortest_Å": 2.52, "mean_Å": 2.9}}, "charge_e": 0.29, "volume_Å³": 19.4, "moment_μB": 0.0, "atoms_near": "N -1.23 1.81 0.27; N 1.58 1.74 -0.72; Ti -1.26 -2.18 -0.06; N -2.18 -0.66 1.20; Ti 2.13 0.96 1.15; Al -0.47 2.19 -1.37; N -1.21 0.78 -2.34; Ti 1.42 -2.31 1.15; Al -2.87 0.94 0.45; Al 1.44 -2.07 -1.78; N 2.15 -0.73 2.12; Ti -0.65 -1.02 -2.95; Ti 2.87 0.10 -1.55; N 0.43 -3.35 -0.39; N -2.05 -2.21 -1.81; Al -1.67 -0.70 3.07; N 0.96 1.50 3.13"}, "moving_most_across_the_top": "the guest", "at_the_end": {"neighbours": {"Al": {"count": 2, "shortest_Å": 2.6, "mean_Å": 2.7}, "N": {"count": 1, "shortest_Å": 2.32, "mean_Å": 2.32}, "Ti": {"count": 5, "shortest_Å": 2.65, "mean_Å": 2.7}}, "charge_e": -0.52, "volume_Å³": 22.6, "moment_μB": 0.0}, "jump_Å": 2.51, "neighbours_left_behind": 6, "other_atoms_that_moved_over_1_Å": ["Ti 1.3"], "band": [[0.0, 0.0], [0.2, 0.21], [0.9, 0.87], [1.5, 1.09], [1.7, 0.99], [1.8, 0.83], [2.0, 0.91], [2.1, 1.02], [2.3, 1.04], [2.4, 0.81], [2.5, 0.7]], "other_bands'_tops_eV": ["1.09", "3.14 (unfinished)"], "moved_with_spin": false, "rise_in_the_cell's_pressure_from_start_to_top_GPa": 0.22}}, {"cell": 2, "solution_energy_eV": {"r²SCAN": 3.64, "PBEsol": 3.21, "RPBE": 3.67}, "barrier_eV": {"r²SCAN": 1.28, "PBEsol": 1.15, "RPBE": 1.17}, "top_over_the_element_eV": {"r²SCAN": 4.91, "PBEsol": 4.37, "RPBE": 4.84}, "end_over_start_eV": {"r²SCAN": 0.44, "PBEsol": 0.39, "RPBE": 0.37}, "log10_of_the_hop's_rate_per_s": {"100 °C": {"r²SCAN": -4.4, "PBEsol": -2.7, "RPBE": -2.9, "spread": 1.7}, "400 °C": {"r²SCAN": 3.6, "PBEsol": 4.5, "RPBE": 4.4, "spread": 0.9}}, "in_r²SCAN": {"start's_distance_from_the_void_Å": 0.2, "at_the_start": {"neighbours": {"Al": {"count": 3, "shortest_Å": 2.74, "mean_Å": 2.78}, "N": {"count": 4, "shortest_Å": 2.22, "mean_Å": 2.37}, "Ti": {"count": 5, "shortest_Å": 2.62, "mean_Å": 2.86}}, "charge_e": 0.82, "volume_Å³": 14.8, "moment_μB": 0.0}, "host_atoms_displaced_over_1_Å_at_the_start": {}, "rise_in_the_cell's_pressure_on_insertion_GPa": 1.61, "estimated_change_at_a_relaxed_volume_eV": {"solution_energy": -0.07, "barrier": -0.02}, "at_the_top": {"neighbours": {"Al": {"count": 3, "shortest_Å": 2.92, "mean_Å": 2.99}, "N": {"count": 4, "shortest_Å": 2.14, "mean_Å": 2.3}, "Ti": {"count": 6, "shortest_Å": 2.62, "mean_Å": 2.94}}, "charge_e": 0.85, "volume_Å³": 15.6, "moment_μB": 0.0, "cell's_moment_μB": 1.2}, "moving_most_across_the_top": "Al, 2.9 Å from the guest", "at_the_end": {"neighbours": {"Al": {"count": 3, "shortest_Å": 2.62, "mean_Å": 2.69}, "N": {"count": 2, "shortest_Å": 2.26, "mean_Å": 2.37}, "Ti": {"count": 5, "shortest_Å": 2.56, "mean_Å": 2.71}}, "charge_e": -0.42, "volume_Å³": 19.8, "moment_μB": 0.0, "cell's_moment_μB": 0.0}, "jump_Å": 3.88, "neighbours_left_behind": 9, "other_atoms_that_moved_over_1_Å": [], "band": [[0.0, 0.0], [0.5, 1.31], [0.9, 0.9], [1.2, 0.59], [1.7, 0.74], [2.4, 0.49], [2.7, 0.72], [3.0, 0.9], [3.3, 0.58], [3.7, 0.93], [3.9, 0.46]], "other_bands'_tops_eV": ["1.41", "1.44", "1.44 (unfinished)", "1.74 (unfinished)", "2.08 (unfinished)"], "moved_with_spin": false, "rise_in_the_cell's_pressure_from_start_to_top_GPa": 0.27}}, {"cell": 2, "took_the_site_of_a_host_atom": "Al", "end_over_start_eV": {"PBEsol": 0.67, "RPBE": 0.7}, "log10_of_the_hop's_rate_per_s": {"100 °C": {"r²SCAN": -12.1, "PBEsol": -13.7, "RPBE": -10.8, "spread": 2.9}, "400 °C": {"r²SCAN": -0.7, "PBEsol": -1.6, "RPBE": 0.0, "spread": 1.6}}, "in_r²SCAN": {"start's_distance_from_the_void_Å": 1.9, "at_the_start": {"neighbours": {"Al": {"count": 3, "shortest_Å": 2.72, "mean_Å": 2.86}, "N": {"count": 4, "shortest_Å": 2.24, "mean_Å": 2.37}, "Ti": {"count": 5, "shortest_Å": 2.79, "mean_Å": 3.24}}, "charge_e": 0.65, "volume_Å³": 19.2, "moment_μB": 0.0, "cell's_moment_μB": 0.3, "atoms_near": "N 0.75 2.08 0.38; N 0.86 -1.53 1.48; N 2.15 0.00 -1.08; N -1.47 -0.50 -2.02; Al 1.62 1.80 -1.25; Ti -2.55 -0.99 -0.54; Al -0.35 -2.73 0.62; Al -0.09 -0.82 2.91; Al -0.18 2.42 2.00; N -1.45 2.58 -1.29; Ti 2.77 -1.39 1.19; Ti 1.96 -2.25 -1.47; Ti -0.72 -2.42 -2.21; Ti -1.52 1.28 -2.74; N 0.08 1.07 3.27; N 0.87 -1.46 -3.00; N -3.42 0.78 0.18; N -2.11 -2.87 -0.40"}, "host_atoms_displaced_over_1_Å_at_the_start": {"Al": 1}, "rise_in_the_cell's_pressure_on_insertion_GPa": 2.4, "estimated_change_at_a_relaxed_volume_eV": {"solution_energy": -0.14, "barrier": -0.09}, "at_the_top": {"neighbours": {"Al": {"count": 3, "shortest_Å": 2.62, "mean_Å": 2.86}, "N": {"count": 3, "shortest_Å": 1.98, "mean_Å": 2.06}, "Ti": {"count": 2, "shortest_Å": 2.69, "mean_Å": 3.02}}, "charge_e": 1.07, "volume_Å³": 17.5, "moment_μB": 0.0, "cell's_moment_μB": 1.0}, "moving_most_across_the_top": "the guest", "at_the_end": {"neighbours": {"Al": {"count": 5, "shortest_Å": 2.72, "mean_Å": 2.83}, "N": {"count": 3, "shortest_Å": 2.08, "mean_Å": 2.21}, "Ti": {"count": 3, "shortest_Å": 2.5, "mean_Å": 2.71}}, "charge_e": 0.72, "volume_Å³": 15.3, "moment_μB": 0.0, "cell's_moment_μB": 0.7}, "jump_Å": 2.19, "neighbours_left_behind": 7, "other_atoms_that_moved_over_1_Å": ["Al 1.5"], "band": [[0.0, 0.0], [0.1, -0.03], [0.1, 0.16], [0.4, 0.74], [1.1, 1.81], [1.7, 1.46], [1.9, 1.18], [2.1, 0.95], [2.1, 0.73], [2.2, 0.58]], "band's_warnings": ["neb_end_point"], "other_bands'_tops_eV": ["1.81", "1.85", "2.24 (unfinished)"], "moved_with_spin": false, "rise_in_the_cell's_pressure_from_start_to_top_GPa": 0.69}}, {"cell": 3, "solution_energy_eV": {"r²SCAN": 0.93, "PBEsol": 0.63, "RPBE": 1.1}, "end_over_start_eV": {"PBEsol": 2.36, "RPBE": 2.44}, "log10_of_the_hop's_rate_per_s": {"100 °C": {"r²SCAN": -25.1, "PBEsol": -20.5, "RPBE": -21.8, "spread": 4.6}, "400 °C": {"r²SCAN": -7.9, "PBEsol": -5.3, "RPBE": -6.1, "spread": 2.6}}, "in_r²SCAN": {"start's_distance_from_the_void_Å": 1.7, "at_the_start": {"neighbours": {"Al": {"count": 1, "shortest_Å": 2.66, "mean_Å": 2.66}, "Ti": {"count": 7, "shortest_Å": 2.8, "mean_Å": 2.95}}, "charge_e": -1.0, "volume_Å³": 27.8, "moment_μB": 0.0, "cell's_moment_μB": 0.4}, "host_atoms_displaced_over_1_Å_at_the_start": {"N": 2, "Ti": 1}, "rise_in_the_cell's_pressure_on_insertion_GPa": 2.03, "estimated_change_at_a_relaxed_volume_eV": {"solution_energy": -0.11, "barrier": -0.07}, "at_the_top": {"neighbours": {"Al": {"count": 2, "shortest_Å": 2.92, "mean_Å": 2.92}, "N": {"count": 2, "shortest_Å": 2.26, "mean_Å": 2.3}, "Ti": {"count": 5, "shortest_Å": 2.68, "mean_Å": 2.87}}, "charge_e": 0.29, "volume_Å³": 20.3, "moment_μB": 0.0, "cell's_moment_μB": 1.2}, "moving_most_across_the_top": "Al, 2.9 Å from the guest", "at_the_end": {"neighbours": {"Al": {"count": 2, "shortest_Å": 2.89, "mean_Å": 2.93}, "N": {"count": 2, "shortest_Å": 2.23, "mean_Å": 2.25}, "Ti": {"count": 5, "shortest_Å": 2.67, "mean_Å": 2.9}}, "charge_e": 0.3, "volume_Å³": 20.6, "moment_μB": 0.0, "cell's_moment_μB": 1.0}, "jump_Å": 3.0, "neighbours_left_behind": 5, "other_atoms_that_moved_over_1_Å": ["Al 1.4"], "band": [[0.0, 0.0], [0.2, 0.11], [0.5, 0.57], [0.9, 1.12], [1.4, 1.68], [1.8, 1.98], [2.3, 2.27], [2.7, 2.47], [2.9, 2.8], [2.9, 2.73], [3.0, 2.63]], "other_bands'_tops_eV": ["3.52 (unfinished)", "5.46 (unfinished)", "6.41 (unfinished)"], "moved_with_spin": false, "rise_in_the_cell's_pressure_from_start_to_top_GPa": 0.6}}, {"cell": 3, "took_the_site_of_a_host_atom": "N", "doubts": ["Some of these results are doubtful; see the notes after them."], "solution_energy_eV": {"r²SCAN": 1.62, "PBEsol": 1.3, "RPBE": 1.89}, "barrier_eV": {"r²SCAN": 0.38, "PBEsol": 0.2, "RPBE": 0.49}, "top_over_the_element_eV": {"r²SCAN": 2.0, "PBEsol": 1.5, "RPBE": 2.38}, "end_over_start_eV": {"r²SCAN": 0.14, "PBEsol": 0.15, "RPBE": 0.17}, "log10_of_the_hop's_rate_per_s": {"100 °C": {"r²SCAN": 7.8, "PBEsol": 10.1, "RPBE": 6.2, "spread": 3.9}, "400 °C": {"r²SCAN": 10.3, "PBEsol": 11.6, "RPBE": 9.5, "spread": 2.1}}, "in_r²SCAN": {"start's_distance_from_the_void_Å": 3.0, "at_the_start": {"neighbours": {"Al": {"count": 2, "shortest_Å": 2.92, "mean_Å": 2.97}, "N": {"count": 3, "shortest_Å": 2.2, "mean_Å": 2.31}, "Ti": {"count": 5, "shortest_Å": 2.73, "mean_Å": 2.92}}, "charge_e": 0.66, "volume_Å³": 18.3, "moment_μB": 0.0, "atoms_near": "N 1.47 1.60 0.32; N -0.85 0.88 -1.89; N 2.13 -1.25 -0.20; N -0.61 -2.12 -1.51; Ti 0.73 -2.63 -0.14; Ti -2.62 -0.05 0.99; Ti 0.58 2.36 -1.49; Al 0.74 1.98 2.01; N -2.36 1.74 0.28; Ti -1.86 -0.85 -2.16; Al -0.28 -1.00 2.83; N 0.80 -2.26 1.91; N 2.22 0.69 -2.23; Ti 3.20 0.36 -0.39; N 0.35 0.66 3.37; Al -2.23 2.25 -1.51; N -2.15 -1.25 2.55"}, "host_atoms_displaced_over_1_Å_at_the_start": {"N": 1, "Ti": 2}, "rise_in_the_cell's_pressure_on_insertion_GPa": 0.65, "estimated_change_at_a_relaxed_volume_eV": {"solution_energy": -0.01, "barrier": 0.01}, "at_the_top": {"neighbours": {"Al": {"count": 2, "shortest_Å": 2.86, "mean_Å": 2.92}, "N": {"count": 3, "shortest_Å": 2.28, "mean_Å": 2.36}, "Ti": {"count": 5, "shortest_Å": 2.84, "mean_Å": 2.95}}, "charge_e": 0.59, "volume_Å³": 19.4, "moment_μB": 0.0, "cell's_moment_μB": 0.3, "atoms_near": "N -0.71 1.02 -1.91; N 1.72 1.64 0.26; N -0.50 -1.94 -1.33; N 2.24 -1.29 -0.26; Ti 0.83 -2.71 -0.21; Ti -2.69 0.08 0.95; Al 0.81 2.00 1.87; Ti -1.80 -0.70 -2.17; Ti 0.90 2.26 -1.60; N 0.79 -2.20 1.82; Al -0.25 -0.96 2.80; Ti 3.22 0.39 -0.44; N 2.37 0.84 -2.29; N 0.39 0.72 3.30; N -3.05 1.62 -0.21; N -2.13 -1.18 2.53; N -3.25 -1.43 -0.13; Ti 2.75 -1.57 1.71"}, "moving_most_across_the_top": "N, 3.5 Å from the guest", "at_the_end": {"neighbours": {"Al": {"count": 2, "shortest_Å": 2.72, "mean_Å": 2.78}, "N": {"count": 3, "shortest_Å": 2.42, "mean_Å": 2.47}, "Ti": {"count": 5, "shortest_Å": 2.67, "mean_Å": 2.98}}, "charge_e": 0.13, "volume_Å³": 22.9, "moment_μB": 0.0, "cell's_moment_μB": 0.4}, "jump_Å": 2.02, "neighbours_left_behind": 5, "other_atoms_that_moved_over_1_Å": ["N 1.9", "N 1.2"], "band": [[0.0, 0.0], [0.1, 0.13], [0.1, 0.04], [0.1, 0.43], [0.1, 0.02], [0.6, 0.23], [2.0, 0.2]], "band's_warnings": ["neb_end_point"], "other_bands'_tops_eV": ["1.14", "1.67 (unfinished)", "2.00 (unfinished)", "2.16 (unfinished)"], "moved_with_spin": false, "rise_in_the_cell's_pressure_from_start_to_top_GPa": -0.81}, "notes_on_the_results": {"doubts": ["The motion across the top is chiefly that of other atoms, so the barrier of the hopping atom's own step may differ."]}}], "run_times": ["a search for paths on the learned potential PET-MAD-S 1.6 (121 atoms): 3,338 s on 16 vCPUs (AMD EPYC).", "r²SCAN relaxations and elastic bands in our DFT code, for a guest in a void, 14 runs (121 atoms): 24 to 104 s each on one H100.", "searches for saddles and their ends with a learned potential, and not DFT, 7 runs (121 atoms): 30 to 145 s each on one shared H100.", "searches for lower electronic states, and single points in r²SCAN, PBEsol and RPBE, in our DFT code, 7 runs (120 to 121 atoms): 42 to 182 s each on one H100.", "a search for paths on the learned potential PET-MAD-S 1.6 (121 atoms): 3,334 s on 4 vCPUs (AMD EPYC).", "r²SCAN relaxation of an element's crystal in our DFT code (1 atoms): 19 s on 8 vCPUs (AMD EPYC).", "PBEsol relaxation of an element's crystal in our DFT code (1 atoms): 16 s on 8 vCPUs (AMD EPYC).", "RPBE relaxation of an element's crystal in our DFT code (1 atoms): 20 s on 8 vCPUs (AMD EPYC).", "searches for lower electronic states, and single points in r²SCAN, PBEsol and RPBE, in our DFT code, 2 runs (120 atoms): 34 to 71 s each on one H200."]}